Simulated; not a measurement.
{"material": "amorphous SiO₂/largely crystalline HfO₂ with an oxide layer of Pa", "family": "dipole layers between amorphous silica and largely crystalline hafnia", "design": {"dopant": "Pa", "codopant": null, "share": 50}, "added_cations_1e14_per_cm2": {"Pa": 7.26}, "method": "Learned potentials made this structure. NEP89 quenched the two films, and PET-MAD relaxed them, and then, with every mass set to 25 u, melted the middle of the stack at 5000 K, held it at 3200 K for 4.5 ps, cooled it to 1400 K in 9 ps and then to 100 K, and relaxed it. r²SCAN at 500 eV (PAW, Γ point, dipole correction) then relaxed it for up to 12 steps, towards 0.12 eV/Å. Atoms tagged 0 stayed where the potentials put them, and those tagged 2 moved as one body. The undoped stacks' and crystalline oxides' values were calculated beforehand in the DFT code, with the same PAW files. A threshold shift is the vacuum step of a blank, which is the same stack with a layer of HfO₂, less this stack's.", "check_against_measurements": "This method missed its check: for six elements, differences between mean shifts were 0.32 V off, where 0.25 was allowed and predicting no change gives 0.44. That supports a large change's direction, and not its size. The other quantities are unchecked. No measured shift was compared for Pa.", "limits": "There is no silicon channel, gate metal or fixed charge, and the layer was put at the interface by hand. The potentials have no explicit long-range electrostatics. PET-MAD's energies favour large dipoles more than r²SCAN's do, so it probably exaggerates differences between layers. The slab's free faces can set its gap. The melt's height is fixed by an assumed volume for each oxide, which the added thickness mostly repeats.", "note": "This is one small glass. Its step scatters from glass to glass by 0.6 to 1.2 V, depending on the layer, so only the mean of many is a prediction. A state's shares are as the DFT code divides it among the atoms, and another division would give other shares.", "zero_of_the_shifts": "The blank only adds HfO₂ to HfO₂, which should shift nothing, yet its vacuum step lies 0.26 ± 0.05 V from that of the stack with no layer, for an unknown cause. So the zero of these shifts is unsure by about that much, and those from the blank were mostly more negative than the measured ones.", "threshold_shift_of_all_cells_V": {"mean": -0.263, "standard_error": 0.056, "cells": 127, "mean_from_the_stack_with_no_layer": 0.001}, "r2SCAN": {"vacuum_step_hafnia_less_silica_eV": -0.702, "slab_gap_eV": 2.518, "highest_filled_state_shares": {"O": 0.95, "Si": 0.0, "Hf": 0.05, "Pa": 0.0}, "lowest_empty_state_shares": {"O": 0.11, "Si": 0.01, "Hf": 0.0, "Pa": 0.88}, "threshold_shift_V": -0.917, "largest_force_left_eV_per_angstrom": 0.072, "dopants": {"Pa": {"effective_coordination_number": 4.61, "oxygen_bond_angstrom": 2.141, "share_of_its_oxygens_on_Si": 0.5, "share_of_its_oxygens_on_Hf": 0.34}}, "Si_O_Si_bridges": 38, "oxygens_on_one_Si": 20, "O_O_bonds": 0}, "structure_from_the_learned_potentials": {"cell_angstrom": [10.5, 10.5, 30.0], "elements": "O O O O O O Si Si O Si Si O Si Si O O O Si O O O O O Si O Si O O O O O O Si O O Si Si Si O Si O O O O Si O O O Si O O Si Si Si O Si O O O Si O Si O O O Si O O O Si O O O Hf O Hf O O Hf O O O O O Hf Hf O O O O O O Hf O Hf O O O O Hf O O O O O O Hf Hf Hf Hf O O Hf O O O Hf Hf O O O Hf O O O Hf Hf Hf O Hf O O O Hf Hf O O Hf O O O O O Hf Pa O O O O Pa O O O O Pa O O O O O O Pa O Pa Pa Pa O O O O O Pa", "tags": "0100101101011100000011111000011001011101100101010000111000100011111111112112211222121222121121121111222111121211222221222121222221211211121121111111111111111111111111111111", "positions_angstrom": [[6.141, 8.973, 7.459], [8.321, 3.637, 10.865], [9.391, 1.949, 9.219], [10.166, 5.298, 6.413], [1.088, 7.785, 10.048], [6.963, 2.756, 8.572], [8.354, 3.185, 9.32], [4.263, 10.382, 17.147], [1.742, 6.793, 5.641], [5.108, 8.542, 10.166], [8.683, 5.002, 7.019], [9.386, 0.951, 13.609], [3.136, 5.142, 12.476], [6.891, 3.545, 14.61], [5.403, 3.307, 6.614], [3.148, 7.397, 7.818], [1.824, 9.548, 8.142], [3.17, 6.574, 6.413], [3.683, 3.306, 8.592], [4.172, 9.455, 9.208], [2.482, 2.064, 10.52], [3.621, 4.419, 11.079], [8.746, 0.413, 11.242], [2.754, 3.569, 9.948], [3.162, 4.033, 13.651], [0.199, 6.823, 6.164], [8.494, 9.266, 6.735], [4.538, 7.1, 5.685], [6.724, 8.22, 5.164], [1.488, 1.66, 12.884], [2.275, 10.037, 11.614], [7.877, 6.436, 6.798], [0.592, 8.653, 8.729], [9.083, 6.836, 9.946], [10.077, 9.801, 9.213], [9.031, 0.404, 9.682], [8.262, 0.132, 12.752], [5.262, 10.476, 12.647], [7.638, 0.006, 8.973], [7.481, 4.638, 11.859], [8.149, 2.758, 15.219], [3.407, 5.007, 6.665], [8.854, 4.558, 8.593], [1.633, 5.729, 12.132], [5.357, 8.448, 6.102], [6.322, 5.319, 10.966], [4.016, 9.436, 6.444], [4.173, 1.163, 12.349], [8.147, 7.855, 5.953], [7.968, 3.675, 6.334], [6.979, 1.038, 6.626], [7.304, 10.127, 7.447], [2.625, 1.127, 11.824], [5.57, 6.216, 9.868], [5.519, 9.512, 11.359], [4.506, 4.257, 7.58], [0.11, 7.644, 7.565], [5.345, 5.358, 8.494], [6.368, 7.428, 14.164], [3.329, 9.028, 7.893], [9.567, 7.525, 5.185], [6.842, 2.643, 6.962], [2.572, 8.078, 14.745], [8.57, 5.693, 12.429], [4.284, 7.113, 10.492], [0.474, 0.959, 13.937], [1.37, 4.402, 9.74], [1.47, 2.754, 19.237], [6.36, 7.64, 9.588], [6.23, 5.395, 16.526], [6.868, 3.696, 12.996], [9.149, 7.729, 18.535], [10.295, 3.508, 24.834], [1.467, 9.897, 16.208], [10.374, 5.169, 21.166], [10.294, 10.198, 23.309], [5.044, 9.08, 23.022], [10.276, 7.775, 20.918], [5.207, 6.75, 20.607], [5.043, 6.358, 22.822], [5.044, 3.828, 23.012], [6.792, 3.509, 24.832], [3.312, 7.618, 20.978], [8.544, 9.084, 23.016], [3.218, 9.019, 19.493], [6.794, 4.947, 23.302], [10.296, 6.314, 24.774], [10.292, 1.065, 24.786], [6.88, 5.246, 21.185], [1.543, 9.078, 23.017], [3.501, 2.391, 20.668], [1.436, 5.28, 19.056], [1.543, 7.606, 24.406], [3.036, 5.102, 21.178], [6.883, 4.102, 19.429], [8.545, 3.833, 23.02], [10.179, 3.877, 17.372], [7.825, 0.514, 16.882], [1.94, 4.97, 16.073], [3.146, 3.988, 19.477], [5.051, 1.107, 22.825], [8.544, 6.361, 22.82], [3.291, 8.754, 24.836], [4.588, 0.319, 18.716], [7.008, 7.698, 20.416], [10.186, 2.388, 20.965], [5.059, 1.027, 20.672], [1.544, 2.359, 24.411], [8.612, 6.632, 20.69], [5.043, 7.608, 24.409], [8.605, 2.536, 19.01], [1.539, 7.897, 19.125], [10.296, 4.945, 23.303], [3.294, 6.312, 24.778], [1.548, 6.356, 22.82], [10.292, 8.756, 24.833], [3.294, 10.193, 23.308], [1.525, 6.57, 20.734], [6.793, 6.315, 24.777], [6.794, 8.757, 24.835], [8.545, 1.113, 22.825], [10.399, 9.254, 19.401], [1.546, 3.826, 23.016], [5.516, 9.534, 16.526], [3.295, 3.506, 24.833], [3.295, 4.944, 23.303], [8.543, 7.611, 24.404], [5.045, 2.361, 24.407], [3.296, 1.064, 24.777], [8.448, 1.143, 20.653], [1.54, 1.106, 22.828], [4.939, 8.087, 19.089], [5.01, 5.075, 19.44], [6.794, 10.199, 23.31], [10.253, 3.833, 19.536], [10.269, 10.441, 21.14], [6.628, 6.836, 17.145], [8.544, 2.36, 24.411], [6.743, 0.003, 21.22], [3.342, 0.852, 16.211], [6.798, 1.066, 24.785], [8.524, 10.184, 19.266], [6.541, 2.401, 20.422], [1.531, 1.362, 20.723], [0.399, 6.043, 16.975], [5.452, 2.969, 15.092], [4.551, 9.495, 13.719], [4.674, 5.578, 16.0], [0.064, 7.638, 12.779], [1.957, 8.196, 12.623], [0.747, 7.969, 16.485], [3.768, 3.36, 17.648], [7.086, 5.093, 15.158], [8.418, 8.481, 15.934], [8.607, 7.283, 14.154], [0.007, 10.415, 17.418], [8.625, 5.179, 19.26], [1.62, 10.443, 19.369], [3.398, 10.341, 21.176], [0.675, 1.56, 15.438], [8.306, 9.064, 13.082], [7.396, 8.768, 17.734], [3.8, 6.53, 13.047], [3.444, 3.447, 15.676], [9.218, 1.868, 16.819], [10.479, 5.903, 10.659], [6.719, 0.618, 13.008], [6.577, 4.144, 17.474], [0.976, 9.915, 14.171], [3.103, 9.186, 17.324], [9.741, 5.927, 15.224], [4.596, 7.694, 14.953]]}, "structure_after_r2SCAN": {"cell_angstrom": [10.5, 10.5, 30.0], "elements": "O O O O O O Si Si O Si Si O Si Si O O O Si O O O O O Si O Si O O O O O O Si O O Si Si Si O Si O O O O Si O O O Si O O Si Si Si O Si O O O Si O Si O O O Si O O O Si O O O Hf O Hf O O Hf O O O O O Hf Hf O O O O O O Hf O Hf O O O O Hf O O O O O O Hf Hf Hf Hf O O Hf O O O Hf Hf O O O Hf O O O Hf Hf Hf O Hf O O O Hf Hf O O Hf O O O O O Hf Pa O O O O Pa O O O O Pa O O O O O O Pa O Pa Pa Pa O O O O O Pa", "tags": "0100101101011100000011111000011001011101100101010000111000100011111111112112211222121222121121121111222111121211222221222121222221211211121121111111111111111111111111111111", "positions_angstrom": [[6.141, 8.973, 7.459], [8.325, 3.623, 10.842], [9.391, 1.949, 9.219], [10.166, 5.298, 6.413], [1.076, 7.739, 10.03], [6.963, 2.756, 8.572], [8.355, 3.178, 9.304], [4.195, 10.195, 17.056], [1.742, 6.793, 5.641], [5.136, 8.534, 10.131], [8.683, 5.002, 7.019], [9.371, 0.843, 13.604], [3.126, 5.085, 12.449], [6.843, 3.371, 14.549], [5.403, 3.307, 6.614], [3.148, 7.397, 7.818], [1.824, 9.548, 8.142], [3.17, 6.574, 6.413], [3.683, 3.306, 8.592], [4.172, 9.455, 9.208], [2.488, 2.018, 10.508], [3.626, 4.376, 11.058], [8.722, 0.422, 11.235], [2.743, 3.529, 9.935], [3.066, 3.952, 13.598], [0.199, 6.823, 6.164], [8.494, 9.266, 6.735], [4.538, 7.1, 5.685], [6.724, 8.22, 5.164], [1.464, 1.552, 12.843], [2.277, 9.954, 11.555], [7.877, 6.436, 6.798], [0.592, 8.653, 8.729], [9.08, 6.834, 9.908], [10.077, 9.801, 9.213], [9.028, 0.404, 9.677], [8.234, 0.061, 12.727], [5.261, 10.398, 12.598], [7.638, 0.006, 8.973], [7.445, 4.566, 11.843], [8.051, 2.528, 15.187], [3.407, 5.007, 6.665], [8.854, 4.558, 8.593], [1.664, 5.752, 12.087], [5.357, 8.448, 6.102], [6.285, 5.279, 10.979], [4.016, 9.436, 6.444], [4.16, 1.08, 12.332], [8.147, 7.855, 5.953], [7.968, 3.675, 6.334], [6.979, 1.038, 6.626], [7.304, 10.127, 7.447], [2.619, 1.04, 11.782], [5.566, 6.199, 9.876], [5.622, 9.538, 11.266], [4.506, 4.257, 7.58], [0.11, 7.644, 7.565], [5.345, 5.358, 8.494], [6.379, 7.247, 14.015], [3.329, 9.028, 7.893], [9.567, 7.525, 5.185], [6.842, 2.643, 6.962], [2.616, 8.025, 14.673], [8.539, 5.618, 12.408], [4.296, 7.124, 10.498], [0.465, 0.814, 13.883], [1.353, 4.354, 9.74], [1.401, 2.499, 19.162], [6.374, 7.604, 9.569], [6.16, 5.231, 16.42], [6.86, 3.552, 12.934], [9.113, 7.496, 18.349], [10.214, 3.26, 24.736], [1.434, 9.654, 16.105], [10.291, 4.92, 21.073], [10.213, 9.95, 23.21], [4.963, 8.832, 22.923], [10.198, 7.522, 20.8], [5.141, 6.519, 20.509], [4.962, 6.11, 22.724], [4.964, 3.58, 22.914], [6.711, 3.261, 24.733], [3.234, 7.369, 20.878], [8.463, 8.835, 22.917], [3.155, 8.775, 19.405], [6.713, 4.699, 23.204], [10.215, 6.066, 24.675], [10.211, 0.817, 24.687], [6.796, 5.017, 21.081], [1.462, 8.83, 22.918], [3.445, 2.156, 20.55], [1.329, 5.025, 18.962], [1.462, 7.358, 24.307], [2.938, 4.845, 21.071], [6.792, 3.875, 19.341], [8.464, 3.585, 22.921], [10.081, 3.608, 17.287], [7.739, 0.263, 16.858], [1.889, 4.838, 16.086], [3.059, 3.743, 19.378], [4.971, 0.859, 22.726], [8.463, 6.113, 22.721], [3.21, 8.506, 24.738], [4.563, 0.104, 18.616], [6.966, 7.442, 20.231], [10.113, 2.141, 20.892], [4.995, 0.797, 20.592], [1.463, 2.111, 24.312], [8.542, 6.364, 20.614], [4.962, 7.359, 24.31], [8.568, 2.235, 18.902], [1.472, 7.637, 19.009], [10.215, 4.697, 23.204], [3.214, 6.064, 24.679], [1.467, 6.107, 22.721], [10.211, 8.508, 24.734], [3.213, 9.944, 23.209], [1.45, 6.318, 20.64], [6.712, 6.067, 24.678], [6.713, 8.508, 24.736], [8.464, 0.865, 22.726], [10.35, 8.995, 19.3], [1.465, 3.578, 22.917], [5.423, 9.328, 16.398], [3.214, 3.258, 24.734], [3.214, 4.696, 23.204], [8.462, 7.363, 24.306], [4.964, 2.113, 24.308], [3.216, 0.816, 24.679], [8.384, 0.878, 20.564], [1.459, 0.858, 22.729], [4.874, 7.86, 18.998], [4.925, 4.85, 19.363], [6.713, 9.95, 23.211], [10.176, 3.567, 19.465], [10.198, 10.192, 21.028], [6.493, 6.723, 16.949], [8.463, 2.112, 24.313], [6.676, -0.238, 21.118], [3.298, 0.663, 16.11], [6.717, 0.818, 24.686], [8.458, 9.889, 19.185], [6.477, 2.158, 20.301], [1.473, 1.104, 20.634], [0.304, 5.852, 16.942], [5.375, 2.848, 14.998], [4.546, 9.322, 13.571], [4.613, 5.382, 15.867], [0.048, 7.528, 12.674], [1.959, 8.116, 12.594], [0.718, 7.754, 16.336], [3.735, 3.149, 17.549], [7.058, 4.92, 15.082], [8.333, 8.302, 15.832], [8.594, 7.189, 14.067], [-0.065, 10.166, 17.299], [8.55, 4.916, 19.176], [1.546, 10.193, 19.27], [3.324, 10.105, 21.068], [0.661, 1.342, 15.401], [8.32, 8.988, 13.004], [7.361, 8.606, 17.673], [3.827, 6.441, 13.047], [3.377, 3.318, 15.602], [9.168, 1.623, 16.747], [10.44, 5.877, 10.641], [6.7, 0.542, 13.04], [6.509, 4.012, 17.395], [0.961, 9.755, 14.027], [3.039, 9.003, 17.258], [9.686, 5.801, 15.189], [4.652, 7.579, 14.896]]}, "run_times": ["melt and quench of 2 cells with the learned potential PET-MAD, 64 runs (172 atoms): 2,159 to 5,336 s each on 4 vCPUs (AMD EPYC, Intel Xeon).", "r²SCAN relaxation, 128 runs (172 atoms): 265 to 5,356 s each on 16 vCPUs (AMD EPYC, Intel Xeon).", "HSE06 single point, 4 runs (172 atoms): 489 to 1,378 s each on 16 vCPUs (AMD EPYC, Intel Xeon)."]}